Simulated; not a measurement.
{"material": "amorphous SiO₂/largely crystalline HfO₂ with an oxide layer of 75% Ge and 25% Be", "family": "dipole layers between amorphous silica and largely crystalline hafnia", "design": {"dopant": "Ge", "codopant": "Be", "share": 25}, "added_cations_1e14_per_cm2": {"Be": 1.81, "Ge": 5.44}, "method": "Learned potentials made this structure. NEP89 quenched the two films, and PET-MAD relaxed them, and then, with every mass set to 25 u, melted the middle of the stack at 5000 K, held it at 3200 K for 4.5 ps, cooled it to 1400 K in 9 ps and then to 100 K, and relaxed it. r²SCAN at 500 eV (PAW, Γ point, dipole correction) then relaxed it for up to 12 steps, towards 0.12 eV/Å. Atoms tagged 0 stayed where the potentials put them, and those tagged 2 moved as one body. The undoped stacks' and crystalline oxides' values were calculated beforehand in the DFT code, with the same PAW files. A threshold shift is the vacuum step of a blank, which is the same stack with a layer of HfO₂, less this stack's.", "check_against_measurements": "This method missed its check: for six elements, differences between mean shifts were 0.32 V off, where 0.25 was allowed and predicting no change gives 0.44. That supports a large change's direction, and not its size. The other quantities are unchecked. No measured shift was compared for Be. No measured shift was compared for Ge.", "limits": "There is no silicon channel, gate metal or fixed charge, and the layer was put at the interface by hand. The potentials have no explicit long-range electrostatics. PET-MAD's energies favour large dipoles more than r²SCAN's do, so it probably exaggerates differences between layers. The slab's free faces can set its gap. The melt's height is fixed by an assumed volume for each oxide, which the added thickness mostly repeats.", "note": "This is one small glass. Its step scatters from glass to glass by 0.6 to 1.2 V, depending on the layer, so only the mean of many is a prediction. A state's shares are as the DFT code divides it among the atoms, and another division would give other shares.", "zero_of_the_shifts": "The blank only adds HfO₂ to HfO₂, which should shift nothing, yet its vacuum step lies 0.26 ± 0.05 V from that of the stack with no layer, for an unknown cause. So the zero of these shifts is unsure by about that much, and those from the blank were mostly more negative than the measured ones. This layer's mean shift is negative from the blank and positive from the stack with no layer, so the calculation doesn't show which way it moves a threshold.", "threshold_shift_of_all_cells_V": {"mean": -0.013, "standard_error": 0.083, "cells": 125, "mean_from_the_stack_with_no_layer": 0.26}, "r2SCAN": {"vacuum_step_hafnia_less_silica_eV": -1.048, "slab_gap_eV": 3.324, "highest_filled_state_shares": {"O": 0.96, "Si": 0.0, "Hf": 0.04, "Ge": 0.0, "Be": 0.0}, "lowest_empty_state_shares": {"O": 0.54, "Si": 0.01, "Hf": 0.14, "Ge": 0.31, "Be": 0.0}, "threshold_shift_V": -0.334, "largest_force_left_eV_per_angstrom": 0.114, "dopants": {"Be": {"effective_coordination_number": 2.9, "oxygen_bond_angstrom": 1.525, "share_of_its_oxygens_on_Si": 0.67, "share_of_its_oxygens_on_Hf": 0.67}, "Ge": {"effective_coordination_number": 4.2, "oxygen_bond_angstrom": 1.781, "share_of_its_oxygens_on_Si": 0.28, "share_of_its_oxygens_on_Hf": 0.76}}, "Si_O_Si_bridges": 41, "oxygens_on_one_Si": 15, "O_O_bonds": 0}, "structure_from_the_learned_potentials": {"cell_angstrom": [10.5, 10.5, 29.0], "elements": "O O O O O O O O Si O Si O O O Si O Si O O Si O Si O O Si Si Si O O O Si O O O Si O Si O O O Si O O O O O O O O Si Si Si Si O Si O O O O Si O O Si O Si O Si O O O Si Si Hf O O Hf Hf O O O O Hf O O O O O Hf O Hf O O O O Hf O O Hf O Hf O Hf O O O O O O Hf O O O O Hf Hf Hf O Hf O O Hf O O O Hf O Hf O O O Hf Hf O O Hf O Hf O O O Hf O Hf O O Ge Ge O O Be Ge O O O O O O O Ge O O O Ge Be O Ge", "tags": "0010101011011011001010000001111001010101011010001010001011110011101010112121222212122121111211212112121222112222121121221121221221221121111212111111111111111111111111", "positions_angstrom": [[5.346, 7.885, 5.685], [6.791, 5.822, 6.086], [6.216, 10.144, 10.154], [0.037, 2.566, 6.901], [5.154, 1.166, 11.88], [3.437, 4.273, 8.32], [8.917, 4.703, 13.178], [1.665, 0.792, 5.933], [3.926, 7.954, 11.535], [6.98, 2.095, 10.209], [1.586, 2.216, 6.695], [7.211, 5.29, 10.102], [0.157, 8.823, 10.833], [2.336, 8.826, 7.431], [7.438, 0.585, 9.757], [1.979, 3.347, 10.373], [7.77, 0.373, 6.534], [4.191, 5.452, 6.062], [9.303, 2.412, 14.597], [1.474, 7.513, 7.908], [5.916, 2.304, 14.127], [8.383, 5.905, 6.355], [7.542, 0.557, 8.129], [5.347, 9.317, 7.882], [9.937, 8.491, 6.145], [5.214, 8.133, 8.996], [2.143, 9.734, 6.07], [2.988, 4.74, 12.46], [5.623, 3.715, 11.827], [3.928, 8.354, 9.926], [9.759, 9.852, 11.694], [5.153, 6.782, 8.081], [8.458, 3.424, 8.22], [0.536, 3.805, 12.405], [2.932, 2.97, 9.135], [4.436, 9.379, 12.134], [5.375, 6.476, 6.484], [7.388, 7.074, 12.208], [8.534, 5.994, 7.98], [2.36, 7.64, 11.812], [9.028, 3.075, 6.722], [8.986, 9.026, 12.854], [9.574, 4.572, 10.327], [8.937, 9.77, 6.235], [0.109, 6.371, 11.791], [9.098, 7.178, 5.608], [3.725, 9.862, 5.629], [1.899, 6.135, 7.128], [8.796, 0.172, 10.652], [8.52, 4.809, 9.091], [6.542, 6.548, 10.925], [2.922, 4.879, 6.889], [5.168, 9.394, 6.253], [10.449, 7.977, 7.6], [7.662, 8.207, 13.369], [0.84, 8.941, 5.366], [6.525, 7.755, 9.866], [0.377, 0.301, 12.49], [6.592, 9.41, 13.658], [2.05, 3.517, 11.983], [6.382, 10.398, 5.82], [2.355, 1.893, 8.081], [0.998, 7.453, 10.959], [4.323, 2.407, 9.799], [9.978, 1.317, 15.585], [8.192, 1.866, 6.026], [5.541, 2.445, 10.886], [2.261, 3.598, 6.097], [1.448, 7.05, 9.461], [8.988, 4.465, 5.871], [9.95, 4.89, 11.892], [8.951, 4.012, 14.686], [3.904, 2.376, 23.209], [1.102, 1.16, 15.136], [2.615, 4.129, 23.579], [5.361, 7.632, 18.283], [1.238, 4.128, 22.109], [0.116, 9.379, 21.812], [7.896, 5.872, 21.618], [7.89, 9.373, 21.618], [3.413, 6.531, 17.59], [3.9, 9.376, 23.209], [5.091, 0.58, 15.764], [5.369, 5.877, 21.811], [5.055, 7.626, 23.63], [3.667, 4.186, 18.808], [2.642, 9.377, 21.626], [6.533, 6.022, 15.681], [5.248, 7.544, 16.168], [3.195, 7.651, 15.822], [2.87, 5.634, 15.171], [7.86, 7.625, 23.57], [7.196, 2.296, 17.518], [7.476, 4.181, 15.35], [1.238, 7.629, 22.111], [1.368, 7.587, 19.868], [2.61, 0.627, 23.58], [3.156, 0.828, 16.346], [6.619, 1.011, 19.906], [3.906, 5.876, 23.207], [6.879, 6.194, 17.708], [6.489, 4.128, 22.104], [5.947, 9.486, 18.16], [10.301, 7.629, 23.634], [5.056, 4.127, 23.631], [2.612, 7.629, 23.582], [5.187, 4.536, 16.544], [4.586, 1.746, 17.892], [9.149, 9.376, 23.202], [2.646, 5.88, 21.625], [0.118, 2.379, 21.813], [5.365, 9.379, 21.814], [1.593, 4.039, 20.068], [9.151, 2.378, 23.202], [5.802, 2.636, 16.164], [5.221, 0.296, 13.751], [5.052, 0.628, 23.633], [3.202, 4.462, 16.807], [7.859, 0.629, 23.567], [10.299, 0.628, 23.631], [10.25, 8.776, 16.522], [9.615, 7.086, 17.294], [7.862, 4.13, 23.579], [3.902, 7.793, 19.655], [6.482, 0.628, 22.101], [7.893, 2.386, 21.618], [2.946, 2.428, 19.578], [0.121, 5.88, 21.818], [10.303, 4.126, 23.632], [1.962, 1.829, 17.879], [1.236, 0.628, 22.109], [9.15, 5.876, 23.204], [3.838, 7.462, 13.837], [6.682, 7.235, 19.882], [6.485, 7.628, 22.1], [1.313, 8.273, 15.566], [2.451, 5.876, 19.485], [3.123, 0.033, 14.27], [3.502, 2.757, 15.8], [2.644, 2.374, 21.627], [2.488, 9.277, 19.438], [5.366, 2.379, 21.813], [7.877, 2.5, 19.349], [6.775, 4.21, 19.917], [2.51, 2.139, 12.714], [7.522, 5.737, 19.408], [0.351, 1.075, 18.494], [1.272, 5.208, 17.753], [5.429, 5.098, 13.998], [5.77, 3.652, 13.311], [3.836, 5.728, 13.6], [9.386, 10.312, 15.573], [9.962, 4.729, 15.761], [9.005, 4.822, 18.749], [4.94, 6.613, 11.555], [3.147, 9.454, 17.349], [9.554, 1.558, 19.516], [10.044, 1.878, 17.075], [5.365, 0.441, 18.844], [0.511, 9.826, 18.038], [7.8, 7.305, 14.733], [1.464, 0.672, 19.966], [1.705, 0.805, 13.486], [5.145, 10.306, 11.132], [3.904, 0.379, 19.822], [10.073, 5.409, 17.395]]}, "structure_after_r2SCAN": {"cell_angstrom": [10.5, 10.5, 29.0], "elements": "O O O O O O O O Si O Si O O O Si O Si O O Si O Si O O Si Si Si O O O Si O O O Si O Si O O O Si O O O O O O O O Si Si Si Si O Si O O O O Si O O Si O Si O Si O O O Si Si Hf O O Hf Hf O O O O Hf O O O O O Hf O Hf O O O O Hf O O Hf O Hf O Hf O O O O O O Hf O O O O Hf Hf Hf O Hf O O Hf O O O Hf O Hf O O O Hf Hf O O Hf O Hf O O O Hf O Hf O O Ge Ge O O Be Ge O O O O O O O Ge O O O Ge Be O Ge", "tags": "0010101011011011001010000001111001010101011010001010001011110011101010112121222212122121111211212112121222112222121121221121221221221121111212111111111111111111111111", "positions_angstrom": [[5.346, 7.885, 5.685], [6.791, 5.822, 6.086], [6.237, 10.132, 10.138], [0.037, 2.566, 6.901], [5.116, 1.188, 11.78], [3.437, 4.273, 8.32], [8.864, 4.69, 13.02], [1.665, 0.792, 5.933], [3.895, 7.972, 11.639], [6.976, 2.106, 10.158], [1.586, 2.216, 6.695], [7.248, 5.288, 10.118], [0.072, 8.806, 10.604], [2.336, 8.826, 7.431], [7.429, 0.596, 9.731], [1.89, 3.293, 10.301], [7.77, 0.373, 6.534], [4.191, 5.452, 6.062], [9.255, 2.343, 14.319], [1.474, 7.513, 7.908], [5.938, 2.288, 13.972], [8.383, 5.905, 6.355], [7.542, 0.557, 8.129], [5.347, 9.317, 7.882], [9.937, 8.491, 6.145], [5.214, 8.133, 8.996], [2.143, 9.734, 6.07], [3.057, 4.714, 12.186], [5.657, 3.743, 11.724], [3.97, 8.351, 9.979], [9.766, 9.846, 11.527], [5.153, 6.782, 8.081], [8.458, 3.424, 8.22], [0.569, 3.883, 12.393], [2.932, 2.97, 9.135], [4.474, 9.429, 12.09], [5.375, 6.476, 6.484], [7.307, 7.055, 12.254], [8.534, 5.994, 7.98], [2.266, 7.819, 11.748], [9.028, 3.075, 6.722], [9.035, 8.991, 12.686], [9.631, 4.581, 10.261], [8.937, 9.77, 6.235], [0.081, 6.419, 11.74], [9.098, 7.178, 5.608], [3.725, 9.862, 5.629], [1.899, 6.135, 7.128], [8.798, 0.226, 10.578], [8.52, 4.809, 9.091], [6.533, 6.532, 10.912], [2.922, 4.879, 6.889], [5.168, 9.394, 6.253], [10.449, 7.977, 7.6], [7.731, 8.244, 13.306], [0.84, 8.941, 5.366], [6.536, 7.741, 9.862], [0.415, 0.278, 12.262], [6.665, 9.431, 13.587], [2.037, 3.514, 11.889], [6.382, 10.398, 5.82], [2.355, 1.893, 8.081], [0.96, 7.488, 10.88], [4.316, 2.41, 9.759], [9.899, 1.231, 15.311], [8.192, 1.866, 6.026], [5.54, 2.459, 10.818], [2.261, 3.598, 6.097], [1.476, 7.002, 9.437], [8.988, 4.465, 5.871], [9.968, 4.922, 11.82], [8.921, 3.932, 14.486], [3.768, 2.2, 22.857], [1.043, 1.092, 14.914], [2.479, 3.953, 23.227], [5.272, 7.498, 17.977], [1.102, 3.952, 21.758], [-0.02, 9.202, 21.461], [7.76, 5.695, 21.267], [7.754, 9.197, 21.266], [3.304, 6.5, 17.23], [3.764, 9.2, 22.858], [5.022, 0.552, 15.591], [5.233, 5.701, 21.46], [4.918, 7.45, 23.278], [3.557, 4.092, 18.46], [2.506, 9.2, 21.275], [6.59, 6.001, 15.463], [5.209, 7.418, 15.843], [3.108, 7.649, 15.51], [2.934, 5.626, 14.791], [7.724, 7.449, 23.219], [7.126, 2.136, 17.246], [7.464, 4.124, 15.17], [1.101, 7.453, 21.759], [1.259, 7.425, 19.536], [2.473, 0.45, 23.229], [3.045, 0.769, 16.102], [6.502, 0.846, 19.586], [3.77, 5.7, 22.855], [6.864, 6.088, 17.443], [6.353, 3.952, 21.752], [5.83, 9.351, 17.833], [10.165, 7.453, 23.282], [4.92, 3.951, 23.28], [2.476, 7.453, 23.231], [5.142, 4.513, 16.293], [4.476, 1.686, 17.682], [9.013, 9.2, 22.85], [2.51, 5.704, 21.274], [-0.018, 2.202, 21.461], [5.229, 9.202, 21.462], [1.477, 3.871, 19.714], [9.015, 2.201, 22.851], [5.723, 2.597, 15.975], [5.252, 0.277, 13.62], [4.916, 0.451, 23.282], [3.146, 4.456, 16.444], [7.723, 0.453, 23.215], [10.163, 0.451, 23.279], [10.014, 8.555, 16.048], [9.556, 6.948, 17.1], [7.726, 3.953, 23.228], [3.81, 7.633, 19.336], [6.346, 0.452, 21.75], [7.756, 2.209, 21.267], [2.827, 2.307, 19.225], [-0.015, 5.703, 21.466], [10.167, 3.95, 23.281], [1.829, 1.649, 17.586], [1.099, 0.452, 21.757], [9.014, 5.699, 22.853], [3.887, 7.469, 13.457], [6.56, 7.078, 19.579], [6.349, 7.452, 21.749], [1.176, 8.077, 15.229], [2.361, 5.729, 19.156], [3.088, -0.042, 14.081], [3.432, 2.699, 15.555], [2.508, 2.198, 21.275], [2.369, 9.102, 19.101], [5.23, 2.202, 21.462], [7.805, 2.317, 19.067], [6.66, 4.05, 19.577], [2.496, 2.14, 12.616], [7.452, 5.584, 19.159], [0.202, 0.823, 18.155], [1.225, 5.1, 17.445], [5.521, 5.102, 13.814], [5.861, 3.648, 13.193], [3.973, 5.706, 13.265], [9.287, 10.252, 15.225], [9.963, 4.619, 15.533], [8.945, 4.669, 18.508], [4.904, 6.546, 11.484], [3.058, 9.318, 16.979], [9.391, 1.231, 19.201], [9.938, 1.782, 16.807], [5.242, 0.301, 18.532], [0.352, 9.629, 17.556], [8.027, 7.441, 14.725], [1.318, 0.439, 19.612], [1.702, 0.759, 13.293], [5.103, 10.33, 11.03], [3.772, 0.188, 19.482], [10.01, 5.283, 17.174]]}, "run_times": ["melt and quench of 2 cells with the learned potential PET-MAD, 64 runs (166 atoms): 2,776 to 7,722 s each on 4 vCPUs (AMD EPYC, Intel Xeon).", "r²SCAN relaxation, 128 runs (166 atoms): 108 to 814 s each on 16 vCPUs (AMD EPYC, Intel Xeon).", "HSE06 single point, 4 runs (166 atoms): 473 to 689 s each on 16 vCPUs (AMD EPYC)."]}